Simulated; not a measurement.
{"formula": "Ta2RhCu", "space_group": "P4mm", "property": "relaxed structure and formation energy", "method": {"name": "r²SCAN", "program": "dft", "known_error": "On alloys and other crystals with few anions or none in our tests, it missed measured formation enthalpies by 0.05 eV per atom and volumes by 1.5% on average. Its competing phases and elements may have used any of our builds. Put on one zero, their energies agreed within 0.13 meV per atom in nine of ten, but about one magnetic run in fifty ended in another state."}, "notes": ["A learned potential took the relaxation's first steps, and DFT finished it. No distortion of lower symmetry was looked for, except any that an order of spins or orbitals brings, so the crystal may be unstable against one.", "The values with spin–orbit coupling rest on a further run, with no atom moved. All the others leave it out.", "The hull is built from a list of measured and predicted phases of these elements, in the same method. Most of those were relaxed by a learned potential and then loosely by DFT, which in a few left the potential's cell as it was.", "In our tests the cohesive energies of 22 transition metals missed by 0.4 eV per atom on average, and a compound carries its elements' errors in proportion.", "The states at the Fermi level are averaged over about 0.1 eV.", "A label such as Ta1 counts that element's sites, in the structure's order.", "The formation energy is relative to bcc Ta, fcc Rh and fcc Cu.", "Our list of phases has no other structure of this formula, so none was compared."], "structure": {"cell": {"a": 3.211, "c": 5.976}, "sites": [["Ta", "1a", 0, 0, 0], ["Ta", "1b", 0.5, 0.5, 0.2991], ["Rh", "1a", 0, 0, 0.5361], ["Cu", "1b", 0.5, 0.5, 0.7723]], "relaxed_in": "r²SCAN", "before_relaxation": {"source": "a calculated one from the Alexandria database", "space_group": "P4mm", "cell": {"a": 3.239, "c": 6.018}, "sites": [["Ta", "1a", 0, 0, 0], ["Ta", "1b", 0.5, 0.5, 0.2963], ["Rh", "1a", 0, 0, 0.533], ["Cu", "1b", 0.5, 0.5, 0.771]]}}, "values": {"formation_energy_eV_per_atom": -0.249, "energy_above_hull_meV_per_atom": 67, "cohesive_energy_eV_per_atom": 6.56, "band_gap_eV": 0.0, "states_at_fermi_level_per_eV_per_atom": 0.6, "unenhanced_sommerfeld_coefficient_mJ_per_K2_per_mol_of_atoms": 1.4, "density_g_per_cm3": 14.24, "volume_Å3_per_atom": 15.4, "magnetic_order": "none", "formation_energy_with_spin_orbit_eV_per_atom": -0.257, "band_gap_with_spin_orbit_eV": 0.0, "states_at_fermi_level_with_spin_orbit_per_eV_per_atom": 0.64, "dimensions_of_bonding": 3, "is_polar": true, "nearest_neighbours_Å": {"Ta–Cu": 2.65, "Rh–Cu": 2.67, "Ta–Rh": 2.68}, "neighbours": {"Ta1": "4 Cu at 2.65 Å, 2 Rh at 2.77 and 3.20 Å and 8 Ta (4 at 2.89 and 4 at 3.21 Å)", "Ta2": "4 Rh at 2.68 Å, 2 Cu at 2.83 and 3.15 Å and 8 Ta (4 at 2.89 and 4 at 3.21 Å)", "Rh": "4 Cu at 2.67 Å, 6 Ta (4 at 2.68, 1 at 2.77 and 1 at 3.20 Å) and 4 Rh at 3.21 Å", "Cu": "6 Ta (4 at 2.65, 1 at 2.83 and 1 at 3.15 Å) and 4 Rh at 2.67 Å"}, "shortest_distances_of_other_pairs_Å": {"Cu–Cu": 3.21}, "lowest_mixture_of_other_formulas": [{"formula": "Ta3Rh", "space_group": "Pm-3n", "share_of_atoms": 0.6, "formation_energy_eV_per_atom": -0.364, "structure_is_by_analogy": true}, {"formula": "TaRh2Cu", "space_group": "I4/mmm", "share_of_atoms": 0.2, "formation_energy_eV_per_atom": -0.489, "structure_is_from": "Alexandria"}, {"formula": "Cu", "share_of_atoms": 0.2}], "energy_above_that_mixture_meV_per_atom": 67}, "notes_on_the_results": {"notes": ["No lower state came from starting with parallel or opposed spins."]}, "run_times": {"relaxation_and_ground_state": ["The learned potential PET-MAD, first guess at the structure, which DFT may not use (4 atoms): 15 s on 4 vCPUs (AMD EPYC).", "r²SCAN single point, 10 runs: from 5 s (4 atoms, 486 k-points, light settings) to 26 s (8 atoms, 256 k-points, spin-polarised, light settings) on 4 vCPUs (AMD EPYC), summing to 2.1 min.", "r²SCAN relaxation (4 atoms, 576 k-points, 5 steps): 13 s on 4 vCPUs (AMD EPYC).", "r²SCAN relaxation (4 atoms, 3,388 k-points, 6 steps): 19 s on 16 vCPUs (AMD EPYC).", "r²SCAN single point with band energies (4 atoms, 720 k-points, bands at 300 k-points): 14 s on 4 vCPUs (AMD EPYC).", "r²SCAN single point with density of states (4 atoms, 2,250 k-points): 20 s on 4 vCPUs (AMD EPYC).", "r²SCAN+SOC single point with density of states (4 atoms, 2,250 k-points): 19 s on 16 vCPUs (AMD EPYC).", "Together these used 23 vCPU-minutes."]}}